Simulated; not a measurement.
{"formula": "Fe2CoIr9", "space_group": "P4/mmm", "property": "altermagnetism and spin splitting", "method": {"name": "r²SCAN", "program": "dft", "known_error": "Its classing of a given order agreed with a second analysis for all 137 antiferromagnets in our tests, so it is as sure as the calculated order and structure."}, "notes": ["The values leave out spin–orbit coupling.", "The remaining notes are on the crystal's structure and ground state.", "r²SCAN puts the magnetic metals Cr, Fe and Co too low in energy beside many of their compounds, so one that has been made can seem unstable, most of all where that element is among its competing phases.", "r²SCAN can give a metal moments that are too large, or that the real one lacks, and can choose the wrong order."], "structure": {"cell": {"a": 3.809, "c": 11.338}, "sites": [["Fe", "2g", 0, 0, 0.3333], ["Co", "1a", 0, 0, 0], ["Ir", "1c", 0.5, 0.5, 0], ["Ir", "2e", 0, 0.5, 0.5], ["Ir", "2h", 0.5, 0.5, 0.3327], ["Ir", "4i", 0, 0.5, 0.1655]], "relaxed_in": "r²SCAN", "starting_structure": "a calculated one from the Alexandria database"}, "values": {"is_altermagnet": false, "largest_spin_moment_within_a_sphere_μB": 3.24}, "ground_state": {"method": "r²SCAN", "program": "dft", "energy_above_hull_meV_per_atom": 43, "magnetic_order": "antiferromagnetic"}, "notes_on_the_results": {"notes": ["In the calculated order, spins are parallel out to 3.78 Å, and opposed in all of the Co–Co pairs at 3.81 Å and in all of the Fe–Fe pairs at 3.81 Å. The real crystal's pattern can be another.", "It isn't an altermagnet, since a translation takes one spin's atoms to the other's, which makes the two spins' bands the same at every k-point. None of the orders that were searched is one."]}}